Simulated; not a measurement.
{"formula": "Y3InO6", "space_group": "R-3", "property": "point defect", "of": {"defect": "interstitial In"}, "method": {"name": "r²SCAN supercell at one k-point, searched from several starting structures in PBEsol, relaxed in VASP, given its energies by single points in our DFT code, corrected for its size, and set against HSE06's band edges", "program": "VASP 6.6.1 for the supercells' structures, with our DFT code for their energies, our DFT code for the band edges and the permittivity, and pydefect 0.10.1 for the correction", "known_error": "This sort of defect wasn't checked systematically, but donors' levels deeper than 0.1 eV were 0.4 eV from measured ones on average, and anion vacancies' 0.6 eV; formation energies were 0.5 eV off for Schottky and Frenkel pairs, nearly all in halides, and a like calculation of neutral oxygen vacancies was 0.8 eV off. All those tests but the oxygen vacancies' had VASP's energies for the supercells, and not our DFT code's. The cells weren't relaxed again in our DFT code, which would usually change the energies only slightly. A capture's relaxation and emission peak are more sensitive to that."}, "notes": ["Charges from +3 to −3 were calculated, in a supercell of 60 atoms whose images lie 9.5 Å apart. There, at one mean-value k-point, away from Γ, VASP relaxed 16 defect structures with PBEsol, and then, with r²SCAN, the best at each charge that the defect held. A relaxation stops, often at its first step in the second functional, once it is predicted to gain under 4 meV more in the first or 8 meV in the second, and that gain is counted. One that runs out of steps may have up to 50 meV left. The size correction (after Kumagai and Oba) uses a static permittivity of 10.5 to 12.1 by axis.", "The remaining notes are on the crystal's structure and ground state.", "The gap in r²SCAN is typically 20 to 30% too narrow, by our tests."], "caution": "Some of these results are doubtful; see the notes after them.", "values": {"host_band_gap_eV": 5.2, "stable_charges": [3, 1, -1, -2, -3], "transition_levels": [{"charges": "+3/+1", "above_valence_band_eV": 3.35, "below_conduction_band_eV": 1.85}, {"charges": "+1/-1", "above_valence_band_eV": 3.59, "below_conduction_band_eV": 1.61}, {"charges": "-1/-2", "above_valence_band_eV": 4.19, "below_conduction_band_eV": 1.01}, {"charges": "-2/-3", "above_valence_band_eV": 4.67, "below_conduction_band_eV": 0.53}], "formation_energy_with_fermi_level_at_valence_band_top_eV": {"+3": -5.09, "+2": -1.45, "+1": 1.61, "0": 5.34, "-1": 8.8, "-2": 12.99, "-3": 17.66}, "formation_energy_with_fermi_level_in_mid_gap_eV": 2.71, "growth_for_these_energies": {"favours_the_defect": "most", "chemical_potentials_from_elements_at_0_K_eV": {"In": -0.03}, "in_equilibrium_with": ["the phases into which the crystal would decompose, in its place", "solid In₂O₃ from the Materials Project", "solid InO from Alexandria"]}, "opposite_growth": {"chemical_potentials_from_elements_at_0_K_eV": {"In": -2.98}, "in_equilibrium_with": ["the phases into which the crystal would decompose, in its place", "O₂ gas at 1000 K and 1 bar", "solid In₂O₃ from the Materials Project"], "adds_to_formation_energy_eV": 2.95}, "unpaired_electrons": {"+3": 0, "+1": 0, "-1": 0, "-2": 1, "-3": 0}, "capture_of_a_carrier": {"charge_before": 1, "captures": "hole", "zero_phonon_line_eV": 3.07, "relaxation_energy_eV": null, "mean_phonon_energy_meV": null, "huang_rhys_factor": null, "classical_barrier_to_nonradiative_capture_eV": null, "emission_peak_if_radiative_eV": null, "emission_width_at_300_K_eV": null}}, "structure": {"cell": {"a": 9.52, "c": 11.063}, "sites": [["Y", "18f", 0.0407, 0.2665, 0.2065], ["In", "3a", 0, 0, 0], ["In", "3b", 0, 0, 0.5], ["O", "18f", 0.0267, 0.2136, 0.4028], ["O", "18f", 0.028, 0.1872, 0.8752]], "relaxed_in": "r²SCAN", "starting_structure": "a calculated one from the Alexandria database"}, "ground_state": {"method": "r²SCAN", "program": "our DFT code", "energy_above_hull_meV_per_atom": 9, "magnetic_order": "none"}, "notes_on_the_results": {"notes": ["Aligned by the mean electrostatic potential, HSE06's valence-band top lies 0.73 eV below r²SCAN's, and its conduction-band bottom 0.24 eV above r²SCAN's, whose gap is 4.23 eV with the supercell's settings. Unless it is said below, a deep level stays put while those edges move, so its depth changes by that edge's shift.", "The formation energies and levels are from single points in our DFT code with r²SCAN, at the same k-point, on the structures that VASP relaxed: the perfect cell's and the defect's at charges of +3, +2, +1, 0, −1, −2 and −3. The elements' energies are our DFT code's too, as the chemical potentials are. The structures, the spins, the orbitals that decide which states count and the relaxation that follows a capture are VASP's. So are r²SCAN's own gap and band edges above, and the energy by which the perfect crystal traps a carrier, which therefore compares only roughly with the energies here.", "The level (+3/+1) takes more than one electron at once (negative U), and there the charge +2 lies 0.29 eV higher. The level (+1/−1) takes more than one electron at once (negative U), and there the charge 0 lies 0.14 eV higher.", "At a charge of +3, it has 6 O at 2.13 to 2.25 Å. At a charge of +1, it has 6 O at 2.41 to 2.46 Å and 1 In at 2.60 Å. At a charge of −1, it has 3 O at 2.31 Å and 1 In at 2.69 Å, and one In atom has moved 1.3 Å away from it. At a charge of −2, with one unpaired electron and 55% of the atoms' spin on two In, it has 3 O at 2.37 Å and 1 In at 2.69 Å, and one In atom has moved 1.3 Å away from it. At a charge of −3, it has 3 O at 2.41 Å and 1 In at 2.60 Å, and one In atom has moved 1.3 Å away from it.", "These energies put the crystal 9 meV per atom above its competing phases of other formulas, which is within the functional's error, so it is taken as level with them, which narrows the chemical potentials' range or fixes them. From its element at 0 K, whatever else that would form, it costs 0.03 eV less.", "At a charge of +1 the defect can capture a hole from the valence-band top, which frees 3.07 eV. The energy that the atoms then give to phonons is too sensitive to the small forces that were left on the initial structure, so it isn't given, and nor is what follows from it. Any error in HSE06's gap passes into these energies. This capture is at the level (+2/+1), 3.07 eV above the valence-band top and 2.13 eV below the conduction-band bottom. That isn't among the levels above, since the state at a charge of +2 misses being stable by 0.29 eV where it comes nearest. In that state, with one unpaired electron and 79% of the atoms' spin on two In and three O, it has 6 O at 2.24 to 2.39 Å and 1 In at 2.68 Å. The hole is taken from its band's edge, though by this method it first traps itself in this crystal, by 0.44 eV, which would lower the zero-phonon line by as much.", "O₂ is taken as no richer than at 1000 K and 1 bar, and all else is at 0 K. With the Fermi level less than 1.70 eV above the valence-band top its energy is below zero, so it would form until it had pushed the Fermi level back.", "The size correction reaches 2.3 eV, so the energy at a charge of +3 is less sure. Each charge's spin was chosen at a k-point that splits degenerate levels, and in PBEsol unless another came close there, so a higher one may be the true one. Only its likeliest places were calculated, so a lower one may have been missed. Only the nearest neighbours are listed, so longer bonds may be left out. HSE06 often makes so wide a gap too narrow, by a few tenths of an eV or, in the widest, by over 2 eV, so levels may lie further from one edge or both than is given, and one just inside the true gap may be missed. The edges' error also passes into the formation energies of charged states, and of those with a shallow or localised carrier.", "The remaining notes are on the crystal's structure and ground state.", "Learned potentials relaxed some other structures of this formula and put them higher, and DFT didn't calculate them, so one may still be lower."]}, "run_times": {"this_property": ["Our DFT code, r²SCAN single point, 9 runs: from 5 s (20 atoms, 32 k-points) to 61 s (61 atoms, 1 k-point, spin-polarised) on 4 vCPUs, summing to 5.1 min.", "Our DFT code, HSE06 single point with band energies (20 atoms, 3×3×3 k-mesh, bands at 2 k-points): 82 s on 16 vCPUs (AMD EPYC).", "Our DFT code, r²SCAN single point with band energies (20 atoms, 81 k-points, bands at 4 k-points): 15 s on 4 vCPUs (Intel Xeon Platinum 8259CL).", "Our DFT code, r²SCAN DFPT Γ-point phonons, permittivity and Born charges with their ground state (20 atoms, 32 k-points, further k-points of its own for the field's response): 24 s on 16 vCPUs (AMD EPYC).", "pydefect, finite-size charge corrections, 22 runs: 2 s each on 4 vCPUs, summing to 44 s.", "Its runs, timed or not, include those on the perfect crystal, and any on an element, but not those behind its hull of competing phases."]}}